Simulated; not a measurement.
{"formula": "LaYAu2", "space_group": "P4/mmm", "property": "optical response and colour of a metal", "method": {"name": "r²SCAN", "program": "dft", "known_error": "In our tests on 21 metals, its reflectance near 633 nm missed the measured one by 4 percentage points in the median, but by 19 to 28 in copper, TiN and AuAl₂, and in an earlier test by 38 in VN."}, "notes": ["The spectrum is that of independent particles, without local fields or spin–orbit coupling. The free electrons' damping isn't calculated, but taken as 0.1 eV. The transitions between bands are smeared by 0.1 eV, and their lifetimes, which would smooth peaks and dips, are left out.", "A reflectance is a flat surface's at normal incidence, and the colour is that of its mirror reflection in daylight. They and ε are means over polarisations. The film is free-standing and has that mean ε, and the sunlight is AM1.5G. The sphere is far smaller than the wavelength, and a value for a range is a mean over photon energy. The dip is the lowest clear local minimum from 390 to 750 nm, and its place is only rough.", "r²SCAN puts the filled d bands of Au too high, so any transitions from them begin too low, in a true metal by some tenths of an eV. r²SCAN misplaces the f levels of La, so the transitions from or to them are unreliable.", "The lowest plasmon is taken as the first energy at which ε₁ rises through zero with an ε₂ under 2, or under 5 if that zero is sharp. The strongest peak of energy loss can lie far higher. Over 8 eV ε₁ often grazes zero, so the plasmon can be many eV wide, and another zero could have counted. Its energy hasn't been tested against measurement."], "caution": "The crystal's structure or ground state is in some doubt; see the notes after the results.", "values": {"unscreened_plasma_energy_of_free_electrons_eV": 4.83, "least_unscreened_plasma_energy_over_polarisations_eV": 3.71, "polarisation_of_plasmon_and_onset": "across c", "lowest_plasmon_eV": 11.85, "interband_onset_eV": null, "reflectance_percent": {"450 nm": 46, "550 nm": 59, "633 nm": 53, "650 nm": 53}, "permittivity_at_633_nm": {"ε1": -3.5, "ε2": 13}, "dip_in_reflectance": {"wavelength_nm": 620, "reflectance_percent": 53}, "interband_ε2": {"0.5 eV": 64, "0.75 eV": 52, "1 eV": 32, "1.25 eV": 18, "1.5 eV": 12, "2 eV": 13, "3 eV": 5.0, "5 eV": 7.3}, "plasmonic_quality_−ε1/ε2_at_633_nm": 0.26, "colour_CIELAB": {"L*": 80, "a*": -9, "b*": 11, "C*": 14}, "sunlight_absorbed_by_an_opaque_piece_percent": 38, "daylight_through_a_10_nm_film_percent": 34, "width_of_hyperbolic_range_eV": 0.0, "absorption_of_a_small_sphere_in_water_um2_per_um3": {"400 to 700 nm": 30, "700 to 1350 nm": 6.9}, "mean_interband_ε2_from_800_to_2500_nm": 35}, "structure": {"cell": {"a": 3.639, "c": 7.487}, "sites": [["La", "1a", 0, 0, 0], ["Y", "1b", 0, 0, 0.5], ["Au", "2h", 0.5, 0.5, 0.2784]], "relaxed_in": "r²SCAN", "starting_structure": "a calculated one from the Alexandria database"}, "ground_state": {"method": "r²SCAN", "program": "dft", "energy_above_hull_meV_per_atom": 52, "magnetic_order": "none"}, "notes_on_the_results": {"notes": ["The free electrons' plasma energy is 4.83 eV (5.3 across c and 3.7 along c). The plasmon is given for light polarised across c, where the crystal conducts best. That polarisation's ε₁ first rises through zero at 3.05 eV, but with an ε₂ of 4.8 that is too damped to count as a plasmon. With such a loss a zero counts only if its width is under a fifth of its energy, and this one's width is 0.95 eV. The lowest zero that is sharp, or has little loss, is the plasmon at 11.85 eV.", "Up to 8 eV, the mean ε₂ of the transitions between bands has local peaks of 67 at 0.6 eV and 10 at 4.4 eV. For light polarised across c, the ε₂ of the transitions between bands is already over 1 at 0.3 eV, the lowest energy that is looked at, so no onset is given. A clear window, in which it stays under 1 just above the plasmon, is looked for only where the plasmon lies under 5 eV.", "At 633 nm, depending on the polarisation, it reflects 52% across c and 55% along c, a contrast of 3 points.", "Between 0.5 and 5 eV, a small sphere of it in water absorbs with its most prominent peak at 2.87 eV, where its cross-section for each volume is 50 μm² per μm³ and ε is −1.8 + 5.3i for the polarisation that absorbs most. By 5 eV that cross-section has risen further, to 64. The sphere's plasmon needs ε₁ near −3.5 and a small ε₂.", "From 5.49 eV to 5.69 eV, ε₁ is negative for one polarisation and positive for another, and that is the widest of several such stretches. But to count as hyperbolic it has to be larger in size than ε₂ in both, and no such range is 0.05 eV wide. Within that stretch it comes nearest at 5.60 eV, where ε is −0.21 + 6.7i across c and 1.3 + 6.5i along c.", "The remaining notes are on the crystal's structure and ground state.", "Another structure of this formula, one from OQMD in space group Amm2, lies 32 meV per atom below the crystal."]}, "run_times": {"this_property": ["r²SCAN single point with independent-particle optics (4 atoms, 576 k-points, 78 bands, k·p interpolation between the k-points): 69 s on 4 vCPUs (Intel Xeon)."]}}